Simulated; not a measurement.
{"formula": "AgSnIrS3", "space_group": "Cmcm", "property": "relaxed structure and formation energy", "method": {"name": "r²SCAN", "program": "dft", "known_error": "On compounds other than oxides and halides in our tests, it missed measured formation enthalpies by 0.06 eV per atom and volumes by 1.6% on average. Its competing phases and elements may have used one too. Put on one zero, their energies agreed within 0.13 meV per atom in nine of ten, but about one magnetic run in fifty ended in another state."}, "notes": ["A learned potential took the relaxation's first steps, and DFT finished it. No distortion of lower symmetry was looked for, except any that an order of spins or orbitals brings, so the crystal may be unstable against one.", "The values with spin–orbit coupling rest on a further run, with no atom moved. All the others leave it out.", "The hull is built from a list of measured and predicted phases of these elements, in the same method. Most of those were relaxed by a learned potential and then loosely by DFT, which in a few left the potential's cell as it was.", "In our tests the cohesive energies of 22 transition metals missed by 0.4 eV per atom on average, and a compound carries its elements' errors in proportion.", "A label such as S1 counts that element's sites, in the structure's order.", "Our list of phases has no other structure of this formula, so none was compared.", "r²SCAN puts Cu's and Ag's filled d levels too high, so such a compound's gap is typically 0.6 to 1.1 eV too narrow, and can close."], "caution": "Some of these results are doubtful; see the notes after them.", "structure": {"cell": {"a": 3.626, "b": 15.474, "c": 9.015}, "sites": [["Ag", "4c", 0, 0.3043, 0.25], ["Sn", "4c", 0, 0.6637, 0.25], ["Ir", "4a", 0, 0, 0], ["S", "4c", 0, 0.045, 0.25], ["S", "8f", 0, 0.4002, 0.0269]], "relaxed_in": "r²SCAN", "before_relaxation": {"source": "a calculated one from the Open Quantum Materials Database", "space_group": "Cmcm", "cell": {"a": 3.656, "b": 15.545, "c": 9.082}, "sites": [["Ag", "4c", 0, 0.3068, 0.25], ["Sn", "4c", 0, 0.6647, 0.25], ["Ir", "4a", 0, 0, 0], ["S", "4c", 0, 0.0452, 0.25], ["S", "8f", 0, 0.4009, 0.0255]]}}, "values": {"formation_energy_eV_per_atom": -0.379, "energy_above_hull_meV_per_atom": 84, "cohesive_energy_eV_per_atom": 4.07, "band_gap_eV": 0.0, "states_at_fermi_level_per_eV_per_atom": 0.06, "unenhanced_sommerfeld_coefficient_mJ_per_K2_per_mol_of_atoms": 0.14, "density_g_per_cm3": 6.76, "volume_Å3_per_atom": 21.07, "magnetic_order": "none", "formation_energy_with_spin_orbit_eV_per_atom": -0.378, "band_gap_with_spin_orbit_eV": 0.0, "states_at_fermi_level_with_spin_orbit_per_eV_per_atom": 0.07, "dimensions_of_bonding": 3, "is_polar": false, "nearest_neighbours_Å": {"Ir–S": 2.36, "Ag–S": 2.5, "Sn–S": 2.58}, "neighbours": {"Ag": "2 S at 2.50 Å (107° apart) and 2 Sn at 2.83 Å", "Sn": "4 S (2 at 2.58 and 2 at 2.68 Å) and 2 Ag at 2.83 Å [SnS₄, all to one side, with angles of 75, 89 and 137°]", "Ir": "6 S (2 at 2.36 and 4 at 2.39 Å) [IrS₆ octahedron, angles 82 to 98°]", "S1": "2 Ir at 2.36 Å and 2 Sn at 2.58 Å", "S2": "2 Ir at 2.39 Å, 1 Ag at 2.50 Å and 1 Sn at 2.68 Å"}, "shortest_distances_of_other_pairs_Å": {"Ag–Ag": 3.63, "Sn–Sn": 3.63, "Ir–Ir": 3.63, "Sn–Ir": 3.84}, "lowest_mixture_of_other_formulas": [{"formula": "SnIr2S5", "space_group": "P2/m", "share_of_atoms": 0.4, "formation_energy_eV_per_atom": -0.549, "structure_is_by_analogy": true}, {"formula": "AgSn2IrS6", "space_group": "C2/m", "share_of_atoms": 0.333, "formation_energy_eV_per_atom": -0.506, "structure_is_from": "our own calculations"}, {"formula": "Sn3Ir2S3", "space_group": "R-3", "share_of_atoms": 0.133, "formation_energy_eV_per_atom": -0.557, "structure_is_from": "Alexandria"}, {"formula": "Ag", "share_of_atoms": 0.133}], "energy_above_that_mixture_meV_per_atom": 84}, "notes_on_the_results": {"notes": ["The states at the Fermi level are averaged over about 0.1 eV. Its bands overlap so little that this average may be what gives it most of them, so they and the Sommerfeld coefficient are only rough.", "Through its 4 S, Sn shares edges with 4 Ir, and corners with 2 Sn (Sn–S–Sn 89°). Through its 6 S, Ir shares edges with 4 Sn and 2 Ir, and corners with 2 Ir (Ir–S–Ir 146°). That count leaves out Ag.", "The formation energy is relative to fcc Ag, grey Sn, fcc Ir and orthorhombic S₈.", "No lower state came from starting with parallel spins.", "It has no gap, as the valence and conduction bands overlap, by at least 0.04 eV.", "With spin–orbit coupling it has no gap, as the valence and conduction bands touch. Without it there is none, as they overlap by at least 0.04 eV."]}, "run_times": {"relaxation_and_ground_state": ["The learned potential PET-MAD, first guess at the structure, which DFT may not use (12 atoms): 14 s on 4 vCPUs (AMD EPYC).", "r²SCAN single point, 5 runs (12 atoms): from 15 s (144 k-points, light settings) to 28 s (144 k-points, spin-polarised, light settings) on 4 vCPUs (AMD EPYC), summing to 1.8 min.", "r²SCAN single point (12 atoms, 432 k-points): 9 s on 16 vCPUs (AMD EPYC).", "r²SCAN relaxation (12 atoms, 80 k-points, 6 steps): 8 s on 16 vCPUs (AMD EPYC).", "r²SCAN single point with band energies, 4 runs (12 atoms, 270 k-points): from 12 s (bands at 40 k-points) to 27 s (bands at 578 k-points) on 16 vCPUs (AMD EPYC), summing to 69 s.", "r²SCAN single point with density of states (12 atoms, 80 k-points, 640-point k-mesh for the density of states): 11 s on 16 vCPUs (AMD EPYC).", "r²SCAN+SOC single point with density of states (12 atoms, 80 k-points, 640-point k-mesh for the density of states): 2.5 min on 16 vCPUs (AMD EPYC).", "r²SCAN+SOC single point with band energies (12 atoms, 80 k-points, bands at 13 k-points): 21 s on 16 vCPUs (AMD EPYC).", "Together these used 79 vCPU-minutes."]}}